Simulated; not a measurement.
{"step": "AlH2(Cp)* → AlH2* + (Cp)*", "abbreviations": {"Cp": "cyclopentadienyl, C5H5"}, "face": "D0₂₃-ZrAl₃(110)", "about": "Part of a network of reactions for the thermal atomic layer deposition of ZrAl3 on itself. The slab was cut from the crystal at rev-vdW-DF2's lattice (a = 4.007, c = 17.296 Å), and is 8.6 Å thick, with its lowest 57% of atoms held and Al outermost. In rev-vdW-DF2 it had the lowest surface energy of 26 endings of 5 low-index faces that aren't polar, each in its smallest cell, at chemical potentials midway between those of the film's equilibria with its two neighbouring solids. In rev-vdW-DF2's tests of this slab with Cl, CO and an adatom, a finer k-mesh than the energies' moved an energy of adsorption by up to 0.03 eV (1.9%), a wider cell (where the site was the same) by 0.01 eV (0.7%), and more held layers by 0.05 eV (3.6%), where the percentages are of those energies' mean size. The film is taken to be this form of the crystal, though it may grow in another, or be amorphous.", "method": "Plane-wave PAW DFT in our DFT code. rev-vdW-DF2 made the structures and vibrations, from starts that learned potentials proposed, and r²SCAN+rVV10, optB88-vdW and RPBE are single points on those structures. optB88-vdW is close kin to rev-vdW-DF2, so their agreement shows little, and RPBE has no dispersion, so it binds large fragments too weakly. A star marks what is adsorbed. Each fragment is alone in its cell on a clean face, where a film that grows is crowded and rough. Energies are electronic, with no zero-point energy unless they say so. The slab is Al66Zr18, with its lowest 48 atoms held, in a cell of 1.47 nm² by 25 Å, with a dipole correction. Its k-mesh is 2×2 shifted for structures and 3×3 shifted for energies, which are extrapolated from a Gaussian smearing of 0.2 eV. Each energy had a search for lower electronic states. rev-vdW-DF2's also tested for a magnet, and the other methods have spin only where it found one. Wavenumbers are with the slab held still, so by the reduced mass the stretch of a bond to one of its atoms is too low, by up to about half where that atom is much the lighter. Reactants and products are each at their lowest found, and apart, from runs that aren't among those timed here. Free molecules and solids were relaxed in rev-vdW-DF2 too, in cells and meshes of their own, and each method has one cutoff for them and the slab. Atoms count as bonded within 1.22 times the sum of their covalent radii plus 0.1 Å, and hollows of different stacking aren't told apart.", "search": "The learned potential PET-MAD began 32 scans, and refined the lowest, which it also tried at 24 other places. Another learned potential climbed from 32 copies of the lowest tops. DFT tried 4 of the lowest paths, and a lower one may exist. Moves between sites and conformers are taken to be faster than the step. One calculator jumped between all these structures, which is the likely cause of any warning on its trajectory's energy.", "known_errors": ["Against 15 barriers of small molecules on Ru, Rh, Ir and NiAl, derived from measurements (three are those of functionals that match molecular beams, one of them RPBE), the mean absolute error was 0.41 eV (46% of the mean size) in rev-vdW-DF2, 0.50 (55%) in r²SCAN+rVV10, 0.35 (39%) in optB88-vdW and 0.16 (18%) in RPBE. On average rev-vdW-DF2 put the 7 from the gas 0.56 eV (77%) too low, the 5 splittings on the surface 0.29 eV (31%) too low and the 3 recombinations 0.28 eV (22%) too high. In rev-vdW-DF2, 29 differences between them of over 0.2 eV (0.87 on average) were 58% off, and 86% had the right sign. So rev-vdW-DF2 missed our pass mark (0.2 eV and 25%, with differences under 50% off and 85% right in sign). RPBE met it. Trends between faces are barely tested. No measured case had a halogen, a precursor or a large ligand, or was on Mo or a silicide.", "In all 26 whole reactions that were checked against tabulated enthalpies (of metal halides, carbonyls and RuO₄), all four methods put the way from the gaseous precursor to the film too far uphill, by a mean 1.6 to 1.9 eV a molecule (47% to 57% of the mean size). Their spread doesn't show this error, and how it's shared among the steps is unknown.", "A random 162 steps were searched again on PET-MAD alone, about three times as hard and from another seed. In rev-vdW-DF2 its top was over 0.1 eV lower (about 14% of a typical barrier) in 24, and that much higher in 11. Only 10 of the lower ones were converged saddles that lead to the products, and those were at most 0.5 eV lower.", "As a test of the program alone, VASP made r²SCAN+rVV10 single points on the same structures for 1099 steps of smaller fragments without spin. Its barriers differed from our DFT code's by a mean 0.004 eV (0.6% of their mean size), and by at most 0.03."], "outcome": "The top is a saddle that was converged on DFT's forces, with a negative curvature along its mode. DFT relaxations from its two sides gave the structures before and after it. Those could stop at 0.05 eV/Å, so either may be a shelf and no true minimum.", "top_above_the_reactants_eV": {"rev-vdW-DF2": 0.59, "r²SCAN+rVV10": 0.63, "optB88-vdW": 0.58, "RPBE": 0.59, "range": "0.05 eV, 8% of their mean size (0.05 eV without RPBE)"}, "top_above_the_free_molecule_eV": {"rev-vdW-DF2": -1.88, "r²SCAN+rVV10": -2.04, "optB88-vdW": -1.82, "RPBE": -0.97, "range": "1.07 eV, 64% of their mean size (0.22 eV without RPBE)", "signs": "agree"}, "reaction_energy_eV": {"rev-vdW-DF2": 0.41, "r²SCAN+rVV10": 0.46, "optB88-vdW": 0.4, "RPBE": 0.34, "range": "0.12 eV, 30% of their mean size (0.06 eV without RPBE)", "signs": "agree"}, "rates": {"about": "By transition-state theory, at kT/h over the highest in free energy of the top and the two sides, with no tunnelling, diffusion or count of equivalent paths. Where two fragments meet, a constant is per site, and is to be multiplied by both coverages. The adsorbate's atoms vibrate harmonically on a rigid slab, with imaginary modes and those under 50 cm⁻¹ raised to that, which understates the entropy of what is loosely bound.", "°C": [200, 300, 400], "forward": {"rev-vdW-DF2_zero_point_change_to_the_top_eV": -0.05, "rev-vdW-DF2_prefactor_over_the_top_at_300_°C_per_s": "4.7e+12", "log10_rate_constant_per_s": {"rev-vdW-DF2": [6.8, 7.9, 8.7], "r²SCAN+rVV10": [6.4, 7.5, 8.3], "optB88-vdW": [6.9, 7.9, 8.7], "RPBE": [6.9, 7.9, 8.7], "range": [0.5, 0.4, 0.4], "range_without_RPBE": [0.5, 0.4, 0.4]}}, "backward": {"rev-vdW-DF2_zero_point_change_to_the_top_eV": 0.0, "rev-vdW-DF2_prefactor_over_the_top_at_300_°C_per_s": "1.1e+12", "log10_rate_constant_per_s": {"rev-vdW-DF2": [10.2, 10.6, 10.8], "r²SCAN+rVV10": [10.3, 10.6, 10.8], "optB88-vdW": [10.2, 10.5, 10.7], "RPBE": [9.5, 10.0, 10.3], "range": [0.8, 0.6, 0.5], "range_without_RPBE": [0.1, 0.1, 0.1]}}, "from_the_gas": {"about": "Of an ideal gas that is trapped at every collision, and then either leaves or takes this step, on 15 sites a nm².", "collisions_per_site_and_s_at_10_Pa": [8300.0, 7600.0, 7000.0], "log10_chance_per_collision": {"rev-vdW-DF2": [0.0, 0.0, 0.0], "r²SCAN+rVV10": [0.0, 0.0, 0.0], "optB88-vdW": [0.0, 0.0, 0.0], "RPBE": [0.0, 0.0, 0.0], "range": [0.0, 0.0, 0.0], "range_without_RPBE": [0.0, 0.0, 0.0]}}}, "in_rev-vdW-DF2": {"apart": {"AlH2(Cp)*": "Al to 2 Al and 1 Zr; H to 1 Al (×2)", "AlH2*": "Al to 3 Al and 1 Zr; H to 1 Al", "(Cp)*": "C to 1 Al (×2)"}, "along_the_path": {"before": {"eV_against_the_top_on_the_structures_mesh": -0.22, "parting_Al1–C2_Å": 2.08, "bonded": "Al to 3 Al and 1 Zr; H to 1 Al (×2)"}, "top": {"eV_against_the_top_on_the_structures_mesh": 0.0, "parting_Al1–C2_Å": 2.37, "bonded": "Al to 3 Al and 1 Zr; C to 1 Al (×2); H to 1 Al"}, "after": {"eV_against_the_top_on_the_structures_mesh": -0.13, "parting_Al1–C2_Å": 3.11, "bonded": "Al to 3 Al and 1 Zr; C to 1 Al (×3); H to 1 Al"}}, "at_the_top": {"bonds_to_the_slab_Å": {"Al1–Al(s)": [2.67, 2.96, 3.06], "Al1–Zr(s)": [2.83], "C4–Al(s)": [2.29], "C6–Al(s)": [2.55], "H12–Al(s)": [1.72]}, "own_bonds_Å": {"Al1–C2": 2.37, "C2–C4": 1.45, "C4–C6": 1.44, "C6–C8": 1.42, "C2–C10": 1.42, "C8–C10": 1.4, "Al1–H12": 1.85, "Al1–H13": 1.61}, "bader_charge_e": -1.17, "bader_charges_e": {"Al1": 1.16, "C2": -0.31, "C4": -0.36, "C6": -0.24, "C8": -0.04, "C10": -0.06}, "work_function_eV": {"clean": 4.21, "with_it": 4.05}, "d_band_centre_of_the_bonded_atoms_when_clean_eV": 1.24, "largest_move_of_a_slab_atom_Å": 0.14, "wavenumbers_cm-1": "38i 62 77 115 144 169 187 241 255 443 508 570 580 610 720 743 750 776 822 844 877 948 971 989 1034 1055 1092 1227 1316 1335 1388 1404 1414 1763 3040 3073 3104 3114 3130", "structure_Å": "Al1 0.00 0.00 1.34; C2 -0.28 -1.82 2.82; H3 0.41 -1.16 3.35; C4 0.12 -3.12 2.32; H5 1.11 -3.54 2.46; C6 -1.09 -3.90 2.24; H7 -1.09 -5.00 2.19; C8 -2.18 -3.09 2.62; H9 -3.23 -3.39 2.61; C10 -1.69 -1.82 2.98; H11 -2.29 -0.98 3.31; H12 1.80 -0.29 1.69; H13 -0.30 1.14 2.44; Zr(s) -0.30 -0.22 -1.47; Al(s) 2.26 -0.66 0.08; Al(s) 0.27 -2.67 0.09; Al(s) -0.90 2.41 -0.33; Al(s) -1.86 -4.69 -0.06"}}, "notes": ["No barrier was sought between the gas and its adsorbed state."], "run_times": ["a search for a fragment's poses with the learned potential PET-MAD (97 atoms): 847 s on 16 vCPUs (AMD EPYC).", "a search for a step's saddles with the learned potential PET-MAD (97 atoms): 1,369 s on 16 vCPUs (AMD EPYC).", "rev-vdW-DF2 search for a saddle and its ends in our DFT code, with the learned potential PET-MAD choosing the steps, 2 runs (97 atoms): 516 to 597 s each on 16 vCPUs (AMD EPYC, Intel Xeon).", "rev-vdW-DF2 relaxation of a slab in our DFT code (84 atoms): 34 s on 16 vCPUs (Intel Xeon).", "rev-vdW-DF2 single point on a slab in our DFT code, with a search for lower electronic states, 3 runs (84 to 97 atoms): 63 to 675 s each on 16 vCPUs (AMD EPYC, Intel Xeon).", "r²SCAN+rVV10 single point on a slab in our DFT code, with a search for lower electronic states, 2 runs (84 to 97 atoms): 91 to 99 s each on 16 vCPUs (AMD EPYC).", "optB88-vdW single point on a slab in our DFT code, with a search for lower electronic states, 2 runs (84 to 97 atoms): 56 to 110 s each on 16 vCPUs (AMD EPYC, Intel Xeon).", "RPBE single point on a slab in our DFT code, with a search for lower electronic states, 2 runs (84 to 97 atoms): 31 to 93 s each on 16 vCPUs (AMD EPYC, Intel Xeon).", "searches for saddles and their ends with a learned potential, and not DFT (97 atoms): 20 s on one shared H100.", "rev-vdW-DF2 force constants of an adsorbate by finite differences in our DFT code, 3 runs (97 atoms): 234 to 803 s each on 16 vCPUs (AMD EPYC, Intel Xeon)."]}